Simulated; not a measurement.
{"formula": "MnHg", "space_group": "Pm-3m", "property": "Bader charges", "method": {"name": "r²SCAN, with Bader's analysis of the density", "program": "our DFT code", "known_error": "In our tests on over 100 crystals, our DFT code's and VASP's mean charges of an element differed by 0.01 e in the median, and by about 0.3 e at most, in perchlorates, where our DFT code's match a calculation with all the electrons."}, "notes": ["A Bader charge is not an oxidation state: in a salt it's usually smaller, and in an alloy it also counts how the atoms share the space.", "Our own script averages the atoms' charges, and gives any maximum of the density on a bond between two like atoms of a non-metal or metalloid to those atoms.", "Electrons between the atoms, as in an electride, count as an atom's unless the density has a maximum there.", "The values leave out spin–orbit coupling.", "The remaining notes are on the crystal's structure and ground state.", "r²SCAN can give a metal moments that are too large, or that the real one lacks, and can choose the wrong order.", "r²SCAN's large moments on Mn made several metals' volumes over 5% too large in our tests."], "structure": {"cell": {"a": 3.317}, "sites": [["Mn", "1a", 0, 0, 0], ["Hg", "1b", 0.5, 0.5, 0.5]], "relaxed_in": "r²SCAN", "starting_structure": "a measured one from the Crystallography Open Database"}, "values": {"mean_charges_e": {"Mn": 0.8, "Hg": -0.8}, "mean_basin_volumes_Å3": {"Mn": 13.1, "Hg": 23.4}}, "ground_state": {"method": "r²SCAN", "program": "our DFT code", "energy_above_hull_meV_per_atom": 41, "magnetic_order": "antiferromagnetic"}, "run_times": {"this_property": ["Our DFT code, r²SCAN single point with Bader charges (4 atoms, 14×14×14 k-mesh, spin-polarised): 16 s on 4 vCPUs (AMD EPYC)."]}}